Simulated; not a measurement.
{"formula": "Ta3N5", "space_group": "Cmcm", "property": "relaxed structure and ground state", "method": {"name": "vdW-DF3-opt2", "program": "VASP 6.6.1", "in_general": "The crystal is relaxed with density functional theory in VASP, a plane-wave PAW code, using vdW-DF3-opt2, a nonlocal van der Waals functional, with spin. DFT starts from a learned potential's guess (PET-MAD or PET-OMat) where that lies near the starting structure, and from the starting structure too where the guess goes far. A few collinear magnetic orders are tried wherever a moment survives, and the relaxation keeps the starting symmetry unless such an order lowers it. All this is at 0 K, for perfectly ordered crystals, without zero-point energy, spin–orbit coupling or a Hubbard U. VASP gives the energies, forces and stresses, and our own optimiser moves the atoms and the cell, with the stress corrected for the finite cutoff."}, "structure": {"cell": {"a": 3.887, "b": 10.27, "c": 10.289}, "sites": [["Ta", "4c", 0, 0.198, 0.25], ["Ta", "8f", 0, 0.1334, 0.5598], ["N", "4c", 0, 0.7638, 0.25], ["N", "8f", 0, 0.0471, 0.1196], ["N", "8f", 0, 0.3086, 0.0734]], "relaxed_in": "vdW-DF3-opt2", "starting_structure": "a measured one from the Crystallography Open Database", "before_relaxation": {"space_group": "Cmcm", "cell": {"a": 3.886, "b": 10.212, "c": 10.262}, "sites": [["Ta", "4c", 0, 0.1971, 0.25], ["Ta", "8f", 0, 0.1346, 0.5591], ["N", "4c", 0, 0.7632, 0.25], ["N", "8f", 0, 0.047, 0.1195], ["N", "8f", 0, 0.3086, 0.0738]]}}, "values": {"volume_Å3_per_atom": 12.83, "density_g_per_cm3": 9.91, "formation_energy_eV_per_atom": -1.21, "band_gap_eV": 1.2, "least_direct_gap_eV": 1.45, "magnetic_order": "none"}, "measured": ["Measured at 16 K: a = 3.886 Å, b = 10.212 Å and c = 10.262 Å (Acta Crystallographica C 47, 2291, 1991; COD 1005006). The relaxed volume is 0.9% larger. In the measured cell, the relaxed fractional coordinates put every atom within 0.02 Å of its measured place."], "notes_on_the_results": {"notes": ["Relaxed Ta₃N₅: space group Cmcm, 16 atoms in the primitive cell, 12.83 Å³ per atom, 9.91 g/cm³", "Neighbours: Ta1 has 6 N (2 at 2.05, 2 at 2.06 and 2 at 2.14 Å) and 6 Ta at 3.26 Å. Ta2 has 6 N at 1.95 to 2.26 Å and 6 Ta (1 at 3.00, 3 at 3.26 and 2 at 3.32 Å). N1 has 4 Ta (2 at 2.06 and 2 at 2.22 Å). N2 has 3 Ta (1 at 1.95 and 2 at 2.05 Å). N3 has 4 Ta (2 at 2.04, 1 at 2.14 and 1 at 2.26 Å).", "Formation energy: −1.210 eV per atom, from bcc Ta (space group Im-3m) and N₂ molecules.", "Magnetism: no moments survive from a start with parallel spins.", "Band gap (vdW-DF3-opt2): 1.20 eV, indirect, from a point near k = (0.28, 0, 0) to the zone-boundary point k = (0, 1, 0). The least direct gap is 1.45 eV, at a point near k = (0, 0.5, 0). Here k is in the reciprocal axes of the conventional cell."]}, "run_times": {"this_calculation": ["VASP, vdW-DF3-opt2 single point, 2 runs (16 atoms): 41 s (24 k-points, spin-polarised, light settings) and 66 s (96 k-points) on 32 vCPUs.", "The learned potential PET-OMat, finite-difference Hessian to precondition DFT's relaxation (16 atoms): 6 s on 4 vCPUs (AMD EPYC).", "VASP, vdW-DF3-opt2 relaxation (16 atoms, 24 k-points, 3 steps): 3.6 min on 32 vCPUs (AMD EPYC).", "VASP, vdW-DF3-opt2 single point with band energies (16 atoms, 48 k-points, bands at 117 k-points): 1.8 min on 32 vCPUs (AMD EPYC).", "Together these used 3.8 vCPU-hours."]}}